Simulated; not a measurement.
{"formula": "Y3Au4Sn4", "space_group": "Immm", "property": "optical response and colour of a metal", "method": {"name": "r²SCAN", "program": "dft", "known_error": "In our tests on 21 metals, its reflectance near 633 nm missed the measured one by 4 percentage points in the median, but by 19 to 28 in copper, TiN and AuAl₂, and in an earlier test by 38 in VN."}, "notes": ["The spectrum is that of independent particles, without local fields or spin–orbit coupling. The free electrons' damping isn't calculated, but taken as 0.1 eV. The transitions between bands are smeared by 0.1 eV, and their lifetimes, which would smooth peaks and dips, are left out.", "A reflectance is a flat surface's at normal incidence, and the colour is that of its mirror reflection in daylight. They and ε are means over polarisations. The film is free-standing and has that mean ε, and the sunlight is AM1.5G. The sphere is far smaller than the wavelength, and a value for a range is a mean over photon energy.", "r²SCAN puts the filled d bands of Au too high, so any transitions from them begin too low, in a true metal by some tenths of an eV.", "The lowest plasmon is taken as the first energy at which ε₁ rises through zero with an ε₂ under 2, or under 5 if that zero is sharp. The strongest peak of energy loss can lie far higher. Over 8 eV ε₁ often grazes zero, so the plasmon can be many eV wide, and another zero could have counted. Its energy hasn't been tested against measurement."], "structure": {"cell": {"a": 4.552, "b": 7.219, "c": 15.438}, "sites": [["Y", "2a", 0, 0, 0], ["Y", "4j", 0.5, 0, 0.3697], ["Au", "8l", 0, 0.2967, 0.3312], ["Sn", "4h", 0, 0.197, 0.5], ["Sn", "4i", 0, 0, 0.214]], "relaxed_in": "r²SCAN", "starting_structure": "a guess, made by putting other elements into another crystal's structure, and relaxing or resizing it with learned potentials"}, "values": {"unscreened_plasma_energy_of_free_electrons_eV": 2.88, "least_unscreened_plasma_energy_over_polarisations_eV": 2.07, "polarisation_of_plasmon_and_onset": "along a", "lowest_plasmon_eV": 12.59, "interband_onset_eV": null, "reflectance_percent": {"450 nm": 53, "550 nm": 51, "633 nm": 54, "650 nm": 54}, "permittivity_at_633_nm": {"ε1": 3.7, "ε2": 23}, "interband_ε2": {"0.5 eV": 35, "0.75 eV": 35, "1 eV": 23, "1.25 eV": 30, "1.5 eV": 24, "2 eV": 22, "3 eV": 20, "5 eV": 6.9}, "colour_CIELAB": {"L*": 77, "a*": 2, "b*": -1, "C*": 2}, "sunlight_absorbed_by_an_opaque_piece_percent": 45, "daylight_through_a_10_nm_film_percent": 21, "width_of_hyperbolic_range_eV": 0.0, "absorption_of_a_small_sphere_in_water_um2_per_um3": {"400 to 700 nm": 12, "700 to 1350 nm": 4.5}, "mean_interband_ε2_from_800_to_2500_nm": 29}, "ground_state": {"method": "r²SCAN", "program": "dft", "energy_above_hull_meV_per_atom": 107, "magnetic_order": "none"}, "notes_on_the_results": {"notes": ["The free electrons' plasma energy is 2.88 eV (4.0 along a, 2.2 along b and 2.1 along c). The plasmon is given for light polarised along a, where the crystal conducts best. That polarisation's ε₁ first rises through zero at 1.03 eV, but with an ε₂ of 19 that is too damped to count as a plasmon. The lowest zero that is sharp, or has little loss, is the plasmon at 12.59 eV.", "For light polarised along a, the ε₂ of the transitions between bands is already over 1 at 0.3 eV, the lowest energy that is looked at, so no onset is given. A clear window, in which it stays under 1 just above the plasmon, is looked for only where the plasmon lies under 5 eV.", "At 633 nm, depending on the polarisation, it reflects 51% along a, 54% along b and 56% along c, a contrast of 5 points.", "The absorption of a small sphere of it in water has no strong, clear peak between 0.5 and 5 eV, but rises to 78 μm² per μm³ by 5 eV. The sphere's plasmon needs ε₁ near −3.5 and a small ε₂.", "From 0.3 eV, the lowest energy that is looked at, to 1.03 eV, ε₁ is negative for one polarisation and positive for another, and that is the widest of several such stretches. But to count as hyperbolic it has to be larger in size than ε₂ in both, and no such range is 0.05 eV wide. Within that stretch it comes nearest at 0.49 eV, where ε is −34 + 46i along a, 24 + 39i along b and 29 + 39i along c."]}, "run_times": {"this_property": ["r²SCAN single point with independent-particle optics (11 atoms, 240 k-points, 60-point k-mesh for the optics, 170 bands, k·p interpolation between the k-points): 2.3 min on 4 vCPUs (Intel Xeon)."]}}